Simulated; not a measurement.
{"formula": "Ta3FeB7", "space_group": "Cmcm", "property": "optical response and colour of a metal", "method": {"name": "r²SCAN", "program": "dft", "known_error": "In our tests on 21 metals, its reflectance near 633 nm missed the measured one by 4 percentage points in the median, but by 19 to 28 in copper, TiN and AuAl₂, and in an earlier test by 38 in VN."}, "notes": ["The spectrum is that of independent particles, without local fields or spin–orbit coupling. The free electrons' damping isn't calculated, but taken as 0.1 eV. The transitions between bands are smeared by 0.1 eV, and their lifetimes, which would smooth peaks and dips, are left out.", "A reflectance is a flat surface's at normal incidence, and the colour is that of its mirror reflection in daylight. They and ε are means over polarisations. The film is free-standing and has that mean ε, and the sunlight is AM1.5G. The sphere is far smaller than the wavelength, and a value for a range is a mean over photon energy.", "The lowest plasmon is taken as the first energy at which ε₁ rises through zero with an ε₂ under 2, or under 5 if that zero is sharp.", "The remaining notes are on the crystal's structure and ground state.", "r²SCAN puts the magnetic metals Cr, Fe and Co too low in energy beside many of their compounds, so one that has been made can seem unstable, most of all where that element is among its competing phases."], "values": {"unscreened_plasma_energy_of_free_electrons_eV": 3.55, "least_unscreened_plasma_energy_over_polarisations_eV": 3.25, "polarisation_of_plasmon_and_onset": "along c", "lowest_plasmon_eV": null, "interband_onset_eV": null, "reflectance_percent": {"450 nm": 54, "550 nm": 60, "633 nm": 62, "650 nm": 63}, "permittivity_at_633_nm": {"ε1": -5.1, "ε2": 27}, "interband_ε2": {"0.5 eV": 83, "0.75 eV": 70, "1 eV": 61, "1.25 eV": 47, "1.5 eV": 38, "2 eV": 26, "3 eV": 15, "5 eV": 9.8}, "plasmonic_quality_−ε1/ε2_at_633_nm": 0.19, "colour_CIELAB": {"L*": 82, "a*": 0, "b*": 5, "C*": 5}, "sunlight_absorbed_by_an_opaque_piece_percent": 37, "daylight_through_a_10_nm_film_percent": 19, "width_of_hyperbolic_range_eV": 0.0, "absorption_of_a_small_sphere_in_water_um2_per_um3": {"400 to 700 nm": 14, "700 to 1350 nm": 3.5}, "mean_interband_ε2_from_800_to_2500_nm": 58}, "structure": {"cell": {"a": 3.158, "b": 14.24, "c": 8.74}, "sites": [["Ta", "4c", 0, 0.2494, 0.25], ["Ta", "8f", 0, 0.1071, 0.5543], ["Fe", "4c", 0, 0.0493, 0.25], ["B", "4c", 0, 0.4317, 0.25], ["B", "8f", 0, 0.2728, 0.5337], ["B", "8f", 0, 0.368, 0.6513], ["B", "8f", 0, 0.4853, 0.5944]], "relaxed_in": "r²SCAN", "starting_structure": "a calculated one from the Alexandria database"}, "ground_state": {"method": "r²SCAN", "program": "dft", "energy_above_hull_meV_per_atom": 51, "magnetic_order": "none"}, "notes_on_the_results": {"notes": ["The free electrons' plasma energy is 3.55 eV (3.4 along a, 3.2 along b and 3.9 along c). The plasmon is given for light polarised along c, where the crystal conducts best. That polarisation's ε₁ first rises through zero at 0.59 eV, but with an ε₂ of 74 that is too damped to count as a plasmon. That polarisation has no plasmon up to 24 eV.", "For light polarised along c, the ε₂ of the transitions between bands is already over 1 at 0.3 eV, the lowest energy that is looked at, so no onset is given.", "At 633 nm, depending on the polarisation, it reflects 63% along a, 62% along b and 61% along c, a contrast of 2 points.", "The absorption of a small sphere of it in water has no strong, clear peak between 0.5 and 5 eV, but rises to 42 μm² per μm³ by 5 eV. The sphere's plasmon needs ε₁ near −3.5 and a small ε₂.", "From 7.24 eV to 8 eV, the highest that is looked at, ε₁ is negative for one polarisation and positive for another, and that is the widest of several such stretches. But to count as hyperbolic it has to be larger in size than ε₂ in both, and no such range is 0.05 eV wide. Within that stretch it comes nearest at 7.99 eV, where ε is −0.22 + 8.5i along a, 0.97 + 7.5i along b and 0.34 + 8.2i along c."]}, "run_times": {"this_property": ["r²SCAN single point with independent-particle optics (22 atoms, 375 k-points, 186 bands, k·p interpolation between the k-points): 45 s on 16 vCPUs (AMD EPYC)."]}}